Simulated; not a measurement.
{"formula": "C14H22N8O12", "space_group": "P-1", "property": "band gap", "method": {"name": "HSE06, without phonons or spin–orbit coupling, but for the values that name the coupling", "program": "dft", "known_error": "In our tests on crystals of molecules or rare-gas atoms, HSE06's gap was 2 to 4.6 eV narrower than our G₀W₀'s and 3.8 narrower than one measured band gap, though 0.3 above one edge of absorption."}, "notes": ["Coordinates of k are in the reciprocal axes of the conventional cell."], "values": {"band_gap_eV": 4.37, "gap_type": "direct", "valence_top_at": "zone-boundary point k = (0.5, −0.5, 0)", "conduction_bottom_at": "zone-boundary point k = (0.5, −0.5, 0)", "least_direct_gap_eV": 4.37, "band_gap_with_spin_orbit_eV": 4.37}, "structure": {"cell": {"a": 6.713, "b": 7.292, "c": 10.837, "alpha": 96.95, "beta": 103.76, "gamma": 108.95}, "sites": [["C", "2i", 0.0275, 0.2104, 0.3407], ["C", "2i", 0.0315, 0.3648, 0.2772], ["C", "2i", 0.0381, 0.1085, 0.0324], ["C", "2i", 0.0968, 0.6547, 0.8599], ["C", "2i", 0.1464, 0.2543, 0.4715], ["C", "2i", 0.263, 0.4503, 0.5382], ["C", "2i", 0.2637, 0.5986, 0.4705], ["H", "2i", 0.0014, 0.5413, 0.9021], ["H", "2i", 0.0663, 0.9427, 0.7104], ["H", "2i", 0.1003, 0.2047, 0.9698], ["H", "2i", 0.1502, 0.1364, 0.5228], ["H", "2i", 0.1657, 0.1446, 0.1248], ["H", "2i", 0.1701, 0.6709, 0.295], ["H", "2i", 0.2507, 0.6326, 0.8613], ["H", "2i", 0.2506, 0.9673, 0.9101], ["H", "2i", 0.2596, 0.8523, 0.0313], ["H", "2i", 0.3533, 0.4878, 0.6406], ["H", "2i", 0.3506, 0.7553, 0.5124], ["O", "2i", 0.2281, 0.8681, 0.2286], ["O", "2i", 0.2349, 0.2923, 0.7979], ["O", "2i", 0.4144, 0.5299, 0.1316], ["O", "2i", 0.4532, 0.0618, 0.6297], ["O", "2i", 0.4603, 0.1829, 0.9173], ["O", "2i", 0.4974, 0.143, 0.2469], ["N", "2i", 0.1544, 0.851, 0.944], ["N", "2i", 0.1527, 0.5522, 0.3436], ["N", "2i", 0.427, 0.318, 0.8601], ["N", "2i", 0.4277, 0.985, 0.2829]], "relaxed_in": "r²SCAN+rVV10", "starting_structure": "a measured one from the Crystallography Open Database"}, "ground_state": {"method": "r²SCAN+rVV10", "program": "dft", "energy_above_hull_meV_per_atom": 452, "band_gap_eV": 3.0, "magnetic_order": "none"}, "notes_on_the_results": {"notes": ["Spin–orbit coupling doesn't change the gap in r²SCAN on this structure, and so is taken not to change HSE06's.", "The remaining notes are on the crystal's structure and ground state.", "Its volume ends 6% smaller than in the measured structure from which it began. The calculation leaves out thermal and zero-point expansion."]}, "run_times": {"this_property": ["HSE06 single point with band energies (56 atoms, 18 k-points, bands at 6 k-points): 20 s on 16 vCPUs (AMD EPYC).", "r²SCAN single point, 2 runs (56 atoms): 6 s (24 k-points) and 18 s (90 k-points) on 16 vCPUs (AMD EPYC).", "r²SCAN single point with band energies, 3 runs (56 atoms, 24 k-points): from 11 s (bands at 30 k-points) to 23 s (bands at 91 k-points) on 16 vCPUs (AMD EPYC), summing to 47 s.", "r²SCAN+SOC single point with band energies (56 atoms, 24 k-points, with a search for the band edges over many further k-points): 19 s on 16 vCPUs (AMD EPYC).", "Together these used 29 vCPU-minutes.", "Of these, the runs added for a study of the band edges with spin–orbit coupling (methods run: r²SCAN, r²SCAN+SOC) used 24 vCPU-minutes.", "A calculation may also rest on runs that weren't added for it."]}}